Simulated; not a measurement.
{"formula": "Ca5ZnO6", "space_group": "C2/m", "property": "electric field gradients and quadrupole couplings", "method": {"name": "r²SCAN", "program": "dft", "known_error": "In our tests on 74 crystals, 83 quadrupole couplings of various elements lay typically 10% from the measured ones, and within 25% four times in five, though small ones can be far off."}, "notes": ["The gradients are for atoms at rest. Vzz is the tensor's principal value of largest size. A coupling is the size of eQVzz/h, for the isotope's tabulated quadrupole moment Q (Stone, IAEA, INDC(NDS)-0833, 2021). A site's number counts its element's sites in the structure's order.", "The remaining notes are on the crystal's structure and ground state.", "The gap in r²SCAN is typically 20 to 30% too narrow, by our tests."], "values": {"sites": {"Ca1": {"Vzz_1e21_V_per_m2": 2.58, "asymmetry": 0.63, "isotope": "43Ca", "quadrupole_coupling_size_MHz": 2.55, "highest_NQR_line_MHz": 0.523}, "Ca2": {"Vzz_1e21_V_per_m2": -1.5, "asymmetry": 0.14, "isotope": "43Ca", "quadrupole_coupling_size_MHz": 1.48, "highest_NQR_line_MHz": 0.316}, "Ca3": {"Vzz_1e21_V_per_m2": 0.89, "asymmetry": 0.11, "isotope": "43Ca", "quadrupole_coupling_size_MHz": 0.878, "highest_NQR_line_MHz": 0.188}, "Zn": {"Vzz_1e21_V_per_m2": -0.67, "asymmetry": 0.29, "Vzz_axis": "towards a neighbouring O", "isotope": "67Zn", "quadrupole_coupling_size_MHz": 1.97, "highest_NQR_line_MHz": 0.582}, "O1": {"Vzz_1e21_V_per_m2": 4.07, "asymmetry": 0.11, "isotope": "17O", "quadrupole_coupling_size_MHz": 2.52, "highest_NQR_line_MHz": 0.753}, "O2": {"Vzz_1e21_V_per_m2": 3.89, "asymmetry": 0.07, "isotope": "17O", "quadrupole_coupling_size_MHz": 2.41, "highest_NQR_line_MHz": 0.722}}}, "structure": {"cell": {"a": 5.769, "b": 10.009, "c": 5.758, "beta": 109.37}, "sites": [["Ca", "2a", 0, 0, 0], ["Ca", "4g", 0, 0.3361, 0], ["Ca", "4h", 0, 0.1672, 0.5], ["Zn", "2d", 0, 0.5, 0.5], ["O", "4i", 0.2589, 0, 0.7417], ["O", "8j", 0.2444, 0.3381, 0.7465]], "relaxed_in": "r²SCAN", "starting_structure": "a calculated one from the Alexandria database"}, "ground_state": {"method": "r²SCAN", "program": "dft", "energy_above_hull_meV_per_atom": 58, "magnetic_order": "none"}, "run_times": {"this_property": ["r²SCAN single point with electric field gradients (12 atoms, 294 k-points): 19 s on 4 vCPUs (AMD EPYC)."]}}